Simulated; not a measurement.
{"formula": "Ba2AuIn3", "space_group": "Cm", "property": "Mössbauer parameters", "of": {"nucleus": "197Au"}, "method": {"name": "r²SCAN", "program": "dft", "known_error": "Those of linear gold(I) were 11 to 38% too small, and those of square-planar gold(III) up to 1.9 mm/s off, most of all where the measured one is near zero. These runs use the DFT code's usual PAW data, as the ground state did."}, "notes": ["The hyperfine field rests on the calculated magnetic order, leaves out its orbital and dipolar parts, which can be as large, and isn't given as a value. It has hardly been tested at this nucleus, and may be several times off.", "Spin–orbit coupling is left out, which can move the gradients at and beside Au and In. In our tests it moved some heavy elements' by next to nothing, and Bi's in Bi₂Se₃ by over half.", "The gradients are those of the magnetic state, whose order, uneven filling of the orbitals or slight distortion can give a site a gradient or an asymmetry that the structure's symmetry forbids.", "The line was fitted to shifts from −1.47 to +2.45 mm/s, so one outside that range may be further off."], "caution": "The crystal's structure or ground state is in some doubt; see the notes after the results.", "structure": {"cell": {"a": 11.936, "b": 5.065, "c": 8.398, "beta": 132.63}, "sites": [["Ba", "2a", 0, 0, 0], ["Ba", "2a", 0.0992, 0, 0.6064], ["Au", "2a", 0.3846, 0, 0.5894], ["In", "2a", 0.388, 0, 0.2086], ["In", "2a", 0.7057, 0, 0.0204], ["In", "2a", 0.7246, 0, 0.4076]], "relaxed_in": "r²SCAN", "starting_structure": "a calculated one from the Materials Project"}, "values": {"sites": {"Au": {"isomer_shift_mm_per_s": null, "quadrupole_splitting_mm_per_s": 2.11, "Vzz_1e21_V_per_m2": 19.9, "asymmetry": 0.07, "Vzz_axis": "at 84° to its shortest bond (to In)", "contact_hyperfine_field_T": null}}}, "ground_state": {"method": "r²SCAN", "program": "dft", "energy_above_hull_meV_per_atom": 40, "magnetic_order": "ferromagnetic", "kind_of_order_is_decided_in_this_method": false}, "notes_on_the_results": {"notes": ["The parameters are for atoms at rest. Velocities are for the γ ray of 77.3 keV. The splitting has the sign of eQVzz, for the ground level's tabulated quadrupole moment Q of +547 mb (Stone, IAEA, INDC(NDS)-0833, 2021).", "At Au the isomer shift comes out as +3.88 mm/s.", "At Au the calculation gives a contact hyperfine field of −5.2 T, counted as positive along the crystal's net spin moment.", "By Löwdin's projections in the DFT code, Au's d orbitals hold 9.67 electrons, and dxy + dx²−y² − (dxz + dyz)/2 − dz² is −0.01, with z along the axis of Vzz. These counts move charge from anions to cations, so they compare only between sites with like neighbours, and to about 0.03 electron. A positive imbalance makes Vzz more positive, but uneven p orbitals, which aren't counted, often outweigh it.", "The isomer shift is against a source in Pt, from the density at the nucleus by a straight line that is fitted to the measured shifts of 12 sites. It misses those by nearly a fifth of their range, so the shift isn't given as a value.", "The remaining notes are on the crystal's structure and ground state.", "The magnetic order is undecided, since no order with opposed spins was tried. DFT often gives a metal weak moments that the real one lacks, so this one's may not be real."]}, "run_times": {"this_property": ["r²SCAN single point with electric field gradients (6 atoms, 2,304 k-points, spin-polarised): 6.7 min on 16 vCPUs (Intel Xeon).", "r²SCAN single point with electric field gradients on a coarser k-mesh as a check (6 atoms, 1,080 k-points, spin-polarised): 95 s on 16 vCPUs (Intel Xeon).", "r²SCAN single point (6 atoms, 500 k-points, spin-polarised): 80 s on 16 vCPUs (AMD EPYC).", "Together these used 2.6 vCPU-hours."]}}